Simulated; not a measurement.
{"formula": "V2O5", "space_group": "Pmmn", "property": "point defect", "of": {"defect": "interstitial O"}, "method": {"name": "r²SCAN+rVV10 supercell at one k-point, searched from several starting structures in PBEsol, corrected for its size, and set against HSE06's band edges, with the energies of the states that are stable or nearly so from a larger supercell of 224 atoms", "program": "VASP 6.6.1, with our DFT code for the band edges and the permittivity, and pydefect 0.10.1 for the correction", "known_error": "This sort of defect wasn't checked systematically, but donors' levels deeper than 0.1 eV were 0.4 eV from measured ones on average, and anion vacancies' 0.6 eV; formation energies were 0.5 eV off for Schottky and Frenkel pairs, nearly all in halides, and a like calculation of neutral oxygen vacancies was 0.8 eV off; those tests had no larger supercell."}, "notes": ["Charges from 0 to −2 were calculated, in a supercell of 112 atoms whose images lie 11.0 Å apart. There, at one mean-value k-point, away from Γ, VASP relaxed eleven defect structures with PBEsol, and then, with r²SCAN+rVV10, the best at each charge that the defect held. A relaxation stops, often at its first step in the second functional, once it is predicted to gain under 4 meV more in the first or 8 meV in the second, and that gain is counted. One that runs out of steps may have up to 50 meV left. The size correction (after Kumagai and Oba) uses a static permittivity of 5 to 27 by axis.", "O₂ is taken as no richer than at 1000 K and 1 bar, and all else is at 0 K.", "The remaining notes are on the crystal's structure and ground state.", "A real form can lie above another if it is made at high pressure or temperature. DFT can also misrank two forms, as r²SCAN puts rutile above anatase, and hcp Co above bcc.", "In our tests on thirteen oxides of pentavalent V, the gap in r²SCAN was from 13% narrower than the measured one to 30% wider, and more often wider."], "caution": "The crystal's structure or ground state is in some doubt; see the notes after the results.", "values": {"host_band_gap_eV": 3.26, "stable_charges": [0, -2], "further_charges_may_be_stable": true, "transition_levels": [{"charges": "0/-2", "above_valence_band_eV": 2.71, "below_conduction_band_eV": 0.55}], "formation_energy_with_fermi_level_at_valence_band_top_eV": {"0": 1.85, "-2": 7.28}, "formation_energy_with_fermi_level_in_mid_gap_eV": 1.85, "growth_for_these_energies": {"favours_the_defect": "most", "chemical_potentials_from_elements_at_0_K_eV": {"O": -1.1}, "in_equilibrium_with": ["solid V₃O₇ from the Materials Project"]}}, "structure": {"origin_choice": 2, "cell": {"a": 3.535, "b": 11.564, "c": 4.222}, "sites": [["V", "4e", 0.25, 0.1018, 0.1118], ["O", "2a", 0.25, 0.25, 1.0064], ["O", "4e", 0.25, 0.1032, 0.4852], ["O", "4e", 0.25, 0.5687, 0.9962]], "relaxed_in": "r²SCAN+rVV10", "starting_structure": "a calculated one from the Materials Project"}, "ground_state": {"method": "r²SCAN+rVV10", "program": "our DFT code", "energy_above_hull_meV_per_atom": 13, "magnetic_order": "none"}, "notes_on_the_results": {"notes": ["Aligned by the mean electrostatic potential, HSE06's valence-band top lies 0.66 eV below r²SCAN+rVV10's, and its conduction-band bottom 0.59 eV above r²SCAN+rVV10's, whose gap is 2.01 eV with the supercell's settings. Unless it is said below, a deep level stays put while those edges move, so its depth changes by that edge's shift.", "With r²SCAN+rVV10, VASP also relaxed the states that are stable or nearly so in a larger supercell, of 224 atoms whose images lie 14.3 Å apart, and corrected them likewise. That changed their energies by +0.01 eV at 0, +0.08 eV at −1 and +0.17 eV at −2. The results include those changes, while the structures and any other state's energy are the first cell's. Counting from the valence-band top, the first cell alone gave (0/−2) at 2.63 eV.", "The level (0/−2) takes more than one electron at once (negative U), and there the charge −1 lies 1.06 eV higher.", "At a charge of −2, it has 1 V at 1.61 Å, and one V atom has moved 1.1 Å towards it. At a charge of 0, it has 1 O at 1.45 Å, and one O atom has moved 0.8 Å away from it.", "From its element at 0 K, whatever else that would form, it costs 1.10 eV less.", "No run was made at a positive charge, since the search stops where PBEsol shows no level of the defect's own for more holes, so such a state isn't ruled out.", "With the Fermi level at the valence-band top, the formation energy is 5.63 eV at a charge of −1. By these runs that charge is never stable.", "The level (0/−2) lies inside r²SCAN's own conduction band, and would leave the gap if it moved with that edge to HSE06's. Only its likeliest places were calculated, so a lower one may have been missed. Only the nearest neighbours are listed, so longer bonds may be left out. In such a compound of V, HSE06's gap may be too wide as well as too narrow, and the levels' depths err with it. The edges' error also passes into the formation energies of charged states, and of those with a shallow or localised carrier.", "The remaining notes are on the crystal's structure and ground state.", "The crystal's relaxation moved far from the starting structure.", "The crystal lies 13 meV per atom above another structure of this formula, one from our own calculations in space group P4/n."]}, "run_times": {"this_property": ["Our DFT code, r²SCAN single point, 2 runs (14 atoms): 8 s (48 k-points) and 14 s (224 k-points) on 4 vCPUs (AMD EPYC).", "Our DFT code, r²SCAN single point with band energies (14 atoms, 48 k-points, bands at 97 k-points): 6 s on 16 vCPUs (AMD EPYC).", "Our DFT code, r²SCAN single point with band energies, 3 runs (14 atoms): from 8 s (48 k-points, bands at 8 k-points) to 13 s (120 k-points, bands at 4 k-points) on 4 vCPUs (AMD EPYC), summing to 31 s.", "Our DFT code, HSE06 single point with band energies (14 atoms, 64 k-points, bands at 3 k-points): 50 s on 16 vCPUs (AMD EPYC).", "Our DFT code, r²SCAN DFPT Γ-point phonons, permittivity and Born charges with their ground state (14 atoms, 100 k-points, further k-points of its own for the field's response): 26 s on 16 vCPUs (AMD EPYC).", "pydefect, finite-size charge corrections, 9 runs: 3 to 5 s each on 4 vCPUs, summing to 33 s.", "Its runs, timed or not, include those on the perfect crystal, and any on an element, but not those behind its hull of competing phases."]}}